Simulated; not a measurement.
{"formula": "GaSBr", "space_group": "Pmn2_1", "property": "relaxed structure and formation energy", "method": {"name": "r²SCAN+rVV10", "program": "dft", "known_error": "On layered crystals in our tests, it missed measured formation enthalpies by 0.08 eV per atom and volumes by 1.9% on average. Its competing phases and elements may have used any of our builds. Put on one zero, their energies agreed within 0.13 meV per atom in nine of ten, but about one magnetic run in fifty ended in another state."}, "notes": ["The hull is built from a list of measured and predicted phases of these elements, in the same method. Most of those were relaxed by a learned potential and then loosely by DFT, which in a few left the potential's cell as it was.", "The gap in r²SCAN+rVV10 is typically 20 to 30% too narrow, by our tests."], "structure": {"cell": {"a": 3.69, "b": 7.8, "c": 5.276}, "sites": [["Ga", "2a", 0, 0.1217, 0], ["S", "2a", 0, 0.872, 0.2341], ["Br", "2a", 0, 0.366, 0.236]], "relaxed_in": "r²SCAN+rVV10", "before_relaxation": {"source": "a calculated one from the Alexandria database", "space_group": "Pmn2_1", "cell": {"a": 3.749, "b": 8.775, "c": 5.369}, "sites": [["Ga", "2a", 0, 0.111, 0], ["S", "2a", 0, 0.8878, 0.2354], ["Br", "2a", 0, 0.3369, 0.217]]}}, "values": {"formation_energy_eV_per_atom": -0.886, "energy_above_hull_meV_per_atom": 0, "cohesive_energy_eV_per_atom": 3.42, "band_gap_eV": 2.6, "gap_is_direct": false, "least_direct_gap_eV": 2.65, "density_g_per_cm3": 3.97, "volume_Å3_per_atom": 25.31, "magnetic_order": "none", "dimensions_of_bonding": 2, "is_polar": true, "nearest_neighbours_Å": {"Ga–Br": 2.28, "Ga–S": 2.31}, "neighbours": {"Ga": "1 Br at 2.28 Å and 3 S (1 at 2.31 and 2 at 2.32 Å) [GaBrS₃ tetrahedron, angles 105 to 114°]", "S": "3 Ga (1 at 2.31 and 2 at 2.32 Å)", "Br": "1 Ga at 2.28 Å"}, "shortest_distances_of_other_pairs_Å": {"Ga–Ga": 3.69}, "lowest_mixture_of_other_formulas": [{"formula": "Ga2S3", "space_group": "Cc", "share_of_atoms": 0.556, "formation_energy_eV_per_atom": -0.816, "structure_is_from": "the Materials Project"}, {"formula": "GaBr3", "space_group": "P2_1/c", "share_of_atoms": 0.444, "formation_energy_eV_per_atom": -0.912, "structure_is_from": "the Materials Project"}], "energy_above_that_mixture_meV_per_atom": -28}, "notes_on_the_results": {"notes": ["DFT reaches this structure both by itself and after a learned potential has taken the relaxation's first steps. No distortion of lower symmetry was looked for, except any that an order of spins or orbitals brings, so the crystal may be unstable against one.", "Through its 3 S and 1 Br, Ga shares corners with 6 Ga (Ga–S–Ga 105 to 108°).", "The strongest bonds, judged by their lengths, form layers, and the shortest contact between those is Br–Br at 3.84 Å.", "The formation energy is relative to α-Ga, orthorhombic S₈ and solid Br₂.", "Another structure of this formula, one from OQMD in space group P2_1/c, lies 7 meV per atom above the crystal.", "No moments survive from a start with parallel spins.", "The band gap is indirect, from the zone-boundary point k = (0, 0.5, 0) to Γ. The least direct gap lies at Γ. Here k is in the reciprocal axes of the conventional cell."]}, "run_times": {"relaxation_and_ground_state": ["The learned potential PET-MAD, first guess at the structure, which DFT may not use (6 atoms): 10 s on 4 vCPUs (AMD EPYC).", "r²SCAN+rVV10 single point, 2 runs (6 atoms, spin-polarised): 13 s (60 k-points) and 14 s (48 k-points) on 4 vCPUs (Intel Xeon).", "r²SCAN+rVV10 relaxation, 3 runs (6 atoms): from 13 s (36 k-points, 5 steps) to 20 s (60 k-points, 8 steps) on 4 vCPUs (Intel Xeon), summing to 47 s.", "r²SCAN+rVV10 relaxation (6 atoms, 240 k-points, 2 steps): 6 s on 16 vCPUs (Intel Xeon).", "r²SCAN+rVV10 single point with band energies, 2 runs (6 atoms, 60 k-points): 8 s (bands at 8 k-points) and 13 s (bands at 90 k-points) on 4 vCPUs (Intel Xeon).", "Together these used 8.6 vCPU-minutes."]}}